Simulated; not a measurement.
{"formula": "ScMg5Ga6", "space_group": "Immm", "property": "plasma frequency and Fermi velocity", "method": {"name": "r²SCAN", "program": "The DFT code and BoltzTraP2 26.3.1", "known_error": "In our tests on 28 metals, its plasma frequencies missed the measured ones by 13% in the median and were mostly too high, most of all in the magnets Fe and FeSn, at 1.7 and 2.6 times the measured."}, "notes": ["BoltzTraP2 interpolated the bands from 3312 irreducible k-points. The sums over the Fermi surface are at 300 K, without spin–orbit coupling. The plasma frequency is Drude's, unscreened. All electrons are taken to have one mean free path λ, which isn't calculated. Correlations that make electrons heavier are left out."], "values": {"plasma_frequency_eV": 6.24, "rms_fermi_velocity_1e5_m_per_s": 9.01, "resistivity_times_mean_free_path_1e-16_ohm_m2": 11.9, "lowest_plasma_frequency_eV": 6.04, "highest_plasma_frequency_eV": 6.4, "resistivity_times_mean_free_path_along_best_axis_1e-16_ohm_m2": 11.7, "resistivity_times_mean_free_path_along_worst_axis_1e-16_ohm_m2": 12.4}, "structure": {"cell": {"a": 4.256, "b": 8.035, "c": 12.869}, "sites": [["Sc", "2a", 0, 0, 0], ["Mg", "2d", 0.5, 0, 0.5], ["Mg", "4i", 0, 0, 0.3342], ["Mg", "4j", 0.5, 0, 0.1715], ["Ga", "4h", 0, 0.2553, 0.5], ["Ga", "8l", 0, 0.2467, 0.167]], "relaxed_in": "r²SCAN", "starting_structure": "a calculated one from the Alexandria database"}, "ground_state": {"method": "r²SCAN", "program": "dft", "energy_above_hull_meV_per_atom": 57, "magnetic_order": "none"}, "notes_on_the_results": {"notes": ["The plasma frequency is 6.40 eV along a, 6.26 along c and 6.04 along b, with a root mean square of 6.24. On their own k-mesh, these sums have 0.34 states per eV and atom at the Fermi level.", "The resistivity times λ is 11.7 × 10⁻¹⁶ Ω m² along a, 11.7 along b and 12.4 along c, with a harmonic mean of 11.9."]}, "run_times": {"this_property": ["r²SCAN single point with band energies, 10 runs (12 atoms, 189 k-points): from 8 s (bands at 64 k-points) to 48 s (bands at 1,656 k-points) on 16 vCPUs (AMD EPYC), summing to 4.3 min.", "BoltzTraP2, band interpolation and Boltzmann transport, 4 runs (12 atoms, 7 bands): from 15 s (64 irreducible k-points) to 35 s (1,151 irreducible k-points) on 4 vCPUs (AMD EPYC), summing to 1.7 min.", "BoltzTraP2, band interpolation and Boltzmann transport (12 atoms, 7 bands, 3,312 irreducible k-points): 48 s on 32 vCPUs (AMD EPYC).", "Together these used 1.7 vCPU-hours."]}}